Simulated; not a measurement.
{"formula": "BaGa2B2O7", "space_group": "Cmcm", "property": "surface energy and band edges", "of": {"face": "(1 1 1)", "termination": "half a plane of O, with GaB at 0.86 Å, O at 1.08 Å, O at 1.30 Å, half a plane of O at 1.43 Å and BO at 1.81 Å beneath it as cut"}, "method": {"name": "r²SCAN on a slab, with HSE06 for the band edges that are marked so", "program": "dft", "known_error": "In our tests on ten faces, ionisation energies were on average 0.4 eV off in HSE06 and 0.8 in r²SCAN, and up to 1.1 and 1.7 too low (MgO), and seven faces' affinities 0.3 and 0.4 eV off on average, and up to 0.9 and 1.2; the surface energy is untested."}, "notes": ["The band edges are the crystal's own, and leave out the face's states in the gap.", "The cut isn't flat, but goes round some atoms.", "The cut breaks 6.0 Ba–O (2.73 to 3.15 Å) and 6.0 Ga–O (1.84 Å) bonds per nm², for the two new faces together.", "The slab is bare and stoichiometric. A learned potential (PET-OMat) chose its cut and starting positions, from which r²SCAN relaxed it, with its middle held. A reconstruction may have been missed.", "The remaining notes are on the crystal's structure and ground state.", "The gap in r²SCAN is typically 20 to 30% too narrow, by our tests."], "caution": "Some of these results are doubtful; see the notes after them.", "structure": {"cell": {"a": 11.707, "b": 8.73, "c": 5.81}, "sites": [["Ba", "4c", 0, 0.195, 0.25], ["Ga", "8g", 0.2085, 0.9191, 0.25], ["B", "8g", 0.1114, 0.6067, 0.25], ["O", "4c", 0, 0.6662, 0.25], ["O", "8e", 0.1336, 0, 0], ["O", "8g", 0.1336, 0.4531, 0.25], ["O", "8g", 0.1989, 0.7082, 0.25]], "relaxed_in": "r²SCAN", "starting_structure": "a measured one from the Crystallography Open Database", "slab": {"atoms": 120, "thickness_A": 22.4, "surface_cell": {"a": 7.3, "b": 9.33, "gamma": 77.1}}}, "values": {"surface_energy_J_per_m2": 1.07, "ionisation_energy_eV": 7.77, "electron_affinity_eV": 2.91, "ionisation_energy_hse06_eV": 8.6, "electron_affinity_hse06_eV": 2.57, "gap_at_face_eV": 3.8, "filled_surface_states_above_valence_top_eV": 0.93, "empty_surface_states_below_conduction_bottom_eV": 0.14, "tensile_surface_stress_averaged_over_directions_N_per_m": -0.3, "outer_atoms_move_out_from_slab_middle_A": {"O": 0.22}}, "ground_state": {"method": "r²SCAN", "program": "dft", "energy_above_hull_meV_per_atom": 0, "magnetic_order": "none"}, "notes_on_the_results": {"notes": ["Relaxing moves O atoms by up to 1.5 Å, so the values are of a face that has rearranged, and may no longer end as it was cut."]}, "run_times": {"this_property": ["The learned potential PET-OMat, first guess at the structure, which DFT may not use (24 atoms): 12 s on 4 vCPUs (AMD EPYC).", "The learned potential PET-OMat, screening and relaxations of candidate slabs, 3 runs (at most 128 atoms): from 3.2 min (1 face) to 15 min (14 faces) on 16 vCPUs, summing to 26 min.", "r²SCAN relaxation in a fixed cell, 6 runs (6 k-points, cell with vacuum): from 30 s (48 atoms, 9 steps) to 2.5 min (144 atoms, 7 steps) on 16 vCPUs, summing to 7.9 min.", "r²SCAN single point (96 atoms, 8 k-points, cell with vacuum): 4 s on one H100 GPU.", "r²SCAN single point, 9 runs: from 10 s (48 atoms, 6 k-points, cell with vacuum) to 2.0 min (144 atoms, 8 k-points, cell with vacuum) on 16 vCPUs, summing to 5.8 min.", "r²SCAN single point, 2 runs (24 atoms): 10 s (54 k-points) and 21 s (60 k-points) on 4 vCPUs (Intel Xeon 6975P-C).", "r²SCAN single point with band energies, 3 runs (cell with vacuum): from 68 s (72 atoms, 12 k-points, bands at 29 k-points) to 6.7 min (144 atoms, 8 k-points, bands at 22 k-points) on 16 vCPUs (AMD EPYC), summing to 10 min.", "r²SCAN single point with band energies (24 atoms, 36 k-points, bands at 1 k-point): 10 s on 4 vCPUs (AMD EPYC).", "HSE06 single point with band energies (24 atoms, 36 k-points, bands at 1 k-point): 31 s on 16 vCPUs (AMD EPYC).", "HSE06 single point, 3 runs (cell with vacuum): from 16 min (48 atoms, 6 k-points) to 98 min (72 atoms, 4 k-points) on 16 vCPUs (AMD EPYC), summing to 2.4 h.", "Together these used 52 vCPU-hours and 4 s of an H100.", "These runs were for 3 cuts of its faces together."]}}